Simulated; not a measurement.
{"formula": "BaMgPt2Ga", "space_group": "I-4m2", "property": "electric field gradients and quadrupole couplings", "method": {"name": "r²SCAN", "program": "dft", "known_error": "These runs use's own PAW data, which differ from the ground state's."}, "notes": ["The gradients are for atoms at rest. Vzz is the tensor's principal value of largest size. A coupling is the size of eQVzz/h, for the isotope's tabulated quadrupole moment Q (Stone, IAEA, INDC(NDS)-0833, 2021).", "Spin–orbit coupling is left out, which can move the gradients at and beside Pt. In our tests it moved some heavy elements' by next to nothing, and Bi's in Bi₂Se₃ by over half.", "We haven't compared a gradient at Pt with measurement, so the known error doesn't cover it."], "caution": "Some of these results are doubtful; see the notes after them.", "values": {"sites": {"Ba": {"Vzz_1e21_V_per_m2": 7.14, "asymmetry": 0.0, "isotope": "137Ba", "quadrupole_coupling_size_MHz": 40.7, "highest_NQR_line_MHz": 20.4}, "Mg": {"Vzz_1e21_V_per_m2": 0.61, "asymmetry": 0.0, "isotope": "25Mg", "quadrupole_coupling_size_MHz": 2.94, "highest_NQR_line_MHz": 0.881}, "Pt": {"Vzz_1e21_V_per_m2": -19.0, "asymmetry": 0.97}, "Ga": {"Vzz_1e21_V_per_m2": null}}}, "structure": {"cell": {"a": 4.335, "c": 11.573}, "sites": [["Ba", "2a", 0, 0, 0], ["Mg", "2c", 0, 0.5, 0.25], ["Pt", "4e", 0, 0, 0.3784], ["Ga", "2d", 0, 0.5, 0.75]], "relaxed_in": "r²SCAN", "starting_structure": "a calculated one from the Alexandria database"}, "ground_state": {"method": "r²SCAN", "program": "dft", "energy_above_hull_meV_per_atom": 66, "magnetic_order": "none"}, "notes_on_the_results": {"notes": ["In 10²¹ V/m², Vzz comes out as −0.12 (asymmetry 0.00) at Ga. That isn't given as a value, since it changes much with the k-points.", "By Löwdin's projections in the DFT code, Pt's d orbitals hold 9.21 electrons, and dxy + dx²−y² − (dxz + dyz)/2 − dz² is +0.04, with z along the axis of Vzz. These counts move charge from anions to cations, so they compare only between sites with like neighbours, and to about 0.03 electron. A positive imbalance makes Vzz more positive, but uneven p orbitals, which aren't counted, often outweigh it.", "The gradient at Pt is what is left of large parts that cancel.", "At Ba and Mg, a coarser mesh of k-points may change the gradient by up to a quarter, or by 0.04 × 10²¹ V/m² where it is small.", "Where the asymmetry is near 1, Vzz's sign and axis say little."]}, "run_times": {"this_property": ["r²SCAN single point with electric field gradients (5 atoms, 4,000 k-points): 73 s on 4 vCPUs (Intel Xeon).", "r²SCAN single point with electric field gradients on a coarser k-mesh as a check (5 atoms, 1,728 k-points): 28 s on 4 vCPUs (Intel Xeon).", "r²SCAN single point (5 atoms, 864 k-points): 20 s on 4 vCPUs (AMD EPYC).", "Together these used 8.1 vCPU-minutes."]}}